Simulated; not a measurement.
{"formula": "U2PH2S", "space_group": "P-3m1", "property": "orbital make-up of the electronic states", "method": {"name": "r²SCAN, with Löwdin's projections of the states", "program": "our DFT code", "known_error": "In our tests on 61 crystals, our DFT code and VASP agreed within 0.05 eV on a centre and 1 point on a share nine times in ten, but another choice of orbitals often changes a share by 10 to 60% of itself, and typically moves a centre by 0.1 eV, or by 0.3 for an early metal's d and 0.7 for a metal's p."}, "notes": ["Our DFT code projects the states on free atoms' orbitals, made orthogonal by Löwdin's method, and our own script averages over energy, so counts and shares are approximate.", "A shell's centre is the mean energy of the middle 80% of its filled states, over all its element's atoms, and its marks are the means around their 10% and 90% points. Its count includes its share of the bonds, so a formally empty shell has one too.", "Energies are from the Fermi level, and states are counted down to −12 eV, or −17 for U 6d, P 3p and S 3p. A shell may have gaps between its marks, so its centre is a mean and needn't be a level. Weight in a distant band can pull a mark far out, and the centre too.", "In reality the 5f states of U are much changed by spin–orbit coupling and by correlation, which are left out, so their figures are only a rough guide.", "Densities of states are of both spins, and are converged to about 5%, except beside narrow peaks and in dips. Those at the Fermi level are averaged over about 0.1 eV, so beside a steep edge they take in its tail.", "The rest of the states lies in shells that aren't named, such as most elements' outer s, or in no orbital, as between the atoms. Most metals' empty p shells aren't projected on, so their neighbours' counts and shares take in part of that weight.", "The d shell of U is wide enough to take in part of the neighbours' states, so its weight in the filled states and at the Fermi level can be too high.", "The remaining notes are on the crystal's structure and ground state.", "A partly filled 5f shell has several states in r²SCAN, and a calculation can end in one that is up to 0.1 eV per atom above the lowest, with another gap and another ranking of the magnetic orders. In our tests, r²SCAN's volumes for metals with moments on uranium ran from 4% too small to 7% too large.", "DFT can miss strong correlation in the 5f bands of uranium, so the real states at the Fermi level may be quite different.", "r²SCAN can give a metal moments that are too large, or that the real one lacks, and can choose the wrong order."], "caution": "The crystal's structure or ground state is in some doubt; see the notes after the results.", "structure": {"cell": {"a": 3.852, "c": 7.422}, "sites": [["U", "2d", "1/3", "2/3", 0.2473], ["P", "1a", 0, 0, 0], ["H", "2d", "1/3", "2/3", 0.7469], ["S", "1b", 0, 0, 0.5]], "relaxed_in": "r²SCAN", "starting_structure": "a calculated one from the Alexandria database"}, "values": {"filled_shells": {"U 6d": {"electrons_per_atom": 2.4, "centre_eV": null, "lower_mark_eV": null, "upper_mark_eV": -2.0}, "U 5f": {"electrons_per_atom": 3.0, "centre_eV": -0.91, "lower_mark_eV": -3.1, "upper_mark_eV": -0.3}, "P 3p": {"electrons_per_atom": 3.5, "centre_eV": -2.73, "lower_mark_eV": -4.5, "upper_mark_eV": -2.1}, "H 1s": {"electrons_per_atom": 1.0, "centre_eV": -4.57, "lower_mark_eV": -6.2, "upper_mark_eV": -2.5}, "S 3p": {"electrons_per_atom": 4.4, "centre_eV": -4.44, "lower_mark_eV": -5.9, "upper_mark_eV": -3.1}}, "states_at_the_fermi_level_per_eV_per_atom": 0.32, "mean_states_per_eV_per_atom_in_ranges_from_the_fermi_level": {"−1.5 to 0 eV": 0.56, "−0.3 to 0 eV": 0.5, "0 to 0.3 eV": 0.6, "0 to 1.5 eV": 1.02}, "shares_at_the_fermi_level_percent": {"U 5f": 84, "U 6d": 7, "S 3p": 3, "P 3p": 2, "H 1s": 1, "the rest": 1}, "states_at_the_fermi_level_per_eV_per_atom_of_its_element": {"U 6d": 0.072, "U 5f": 0.81, "P 3p": 0.045, "H 1s": 0.013, "S 3p": 0.065}}, "ground_state": {"method": "r²SCAN", "program": "our DFT code", "energy_above_hull_meV_per_atom": 0, "magnetic_order": "antiferromagnetic"}, "notes_on_the_results": {"notes": ["Part of U 6d lies far down, among the s bands, which pull its lower mark down to −10.1 eV, and can pull its centre too, which comes out at −4.52 eV, so neither is given as a value.", "Within 1.5 eV of the Fermi level the density of states, per eV and atom and averaged over about 0.1 eV, is highest (2.30) at +1.10 eV. Unaveraged, it is under 0.002, as in a gap or a very light band, from about −1.87 to −0.92 eV.", "The remaining notes are on the crystal's structure and ground state.", "The ground state's moments on uranium are the spins alone, without the orbital moments that spin–orbit coupling brings. The real moments on uranium, and their order, may be quite different, and in many such metals they vanish."]}, "run_times": {"this_property": ["Our DFT code, r²SCAN single point with density of states (12 atoms, 363 k-points, 2,000-point k-mesh for the density of states, spin-polarised): 13 s on 16 vCPUs (AMD EPYC)."]}}